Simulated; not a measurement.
{"formula": "NdRhIn5", "space_group": "P4/mmm", "property": "plasma frequency and Fermi velocity", "method": {"name": "r²SCAN", "program": "Our DFT code and BoltzTraP2 26.3.1", "known_error": "In our tests on 28 metals, its plasma frequencies missed the measured ones by 13% in the median and were mostly too high, most of all in the magnets Fe and FeSn, at 1.7 and 2.6 times the measured."}, "notes": ["BoltzTraP2 interpolated the bands from 315 irreducible k-points. The sums over the Fermi surface are at 300 K, without spin–orbit coupling. The plasma frequency is Drude's, unscreened. All electrons are taken to have one mean free path λ, which isn't calculated. Correlations that make electrons heavier are left out.", "The remaining notes are on the crystal's structure and ground state.", "Nd is calculated as trivalent, with its 4f electrons held in the core, so their moment and levels are left out. Its PAW file is pslibrary's, regenerated with an added f projector that was set by agreement with VASP."], "structure": {"cell": {"a": 4.659, "c": 7.569}, "sites": [["Nd", "1a", 0, 0, 0], ["Rh", "1b", 0, 0, 0.5], ["In", "1c", 0.5, 0.5, 0], ["In", "4i", 0, 0.5, 0.3057]], "relaxed_in": "r²SCAN", "starting_structure": "a calculated one from the Materials Project"}, "values": {"plasma_frequency_eV": 4.9, "rms_fermi_velocity_1e5_m_per_s": 8.96, "resistivity_times_mean_free_path_1e-16_ohm_m2": 19.1, "lowest_plasma_frequency_eV": 4.1, "highest_plasma_frequency_eV": 5.25, "resistivity_times_mean_free_path_along_best_axis_1e-16_ohm_m2": 16.8, "resistivity_times_mean_free_path_along_worst_axis_1e-16_ohm_m2": 26.4}, "ground_state": {"method": "r²SCAN", "program": "our DFT code", "energy_above_hull_meV_per_atom": 0, "magnetic_order_without_4f_moments": "none"}, "notes_on_the_results": {"notes": ["The plasma frequency is 5.25 eV in the ab plane and 4.10 along c, with a root mean square of 4.90. On their own k-mesh, these sums have 0.27 states per eV and atom at the Fermi level.", "The resistivity times λ is 16.8 × 10⁻¹⁶ Ω m² in the ab plane and 26.4 along c, with a harmonic mean of 19.1."]}, "run_times": {"this_property": ["Our DFT code, r²SCAN single point with band energies, 2 runs (7 atoms, 294 k-points): 17 s (bands at 56 k-points) and 21 s (bands at 128 k-points) on 4 vCPUs (AMD EPYC).", "Our DFT code, r²SCAN single point with band energies, 3 runs (7 atoms, 294 k-points): from 7 s (bands at 315 k-points) to 15 s (bands at 320 k-points) on 16 vCPUs (AMD EPYC), summing to 34 s.", "BoltzTraP2, band interpolation and Boltzmann transport, 3 runs (7 atoms, 5 bands): from 6 s (56 irreducible k-points) to 8 s (315 irreducible k-points) on 4 vCPUs (AMD EPYC), summing to 22 s.", "Together these used 13 vCPU-minutes."]}}